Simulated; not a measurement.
{"series": "A free film of rutile (P4₂/mnm) GeO2 with (001) faces, 10 layers of cations thick, in a 2×2 cell, at its crystal's own lattice, with both faces ended alike", "what_changes": "the ending", "about": "These values are gathered from the members' own records, and the series may have further members that aren't given here. A pair of members is compared in the methods that have both. The methods disagree on it if two put it in opposite orders, each by more than any stated margin, and it's otherwise too close to tell if one is within that margin. Signs are counted likewise. A percentage is null where the mean size is within the margin. Agreement between methods doesn't show that they're right.", "quantities": [{"quantity": "the mean surface energy of its two faces, against free H2O at 0 K, in J/m²", "methods_and_checks": ["Single points, in VASP unless another code is named, on r²SCAN+rVV10 structures that the learned potential PET-MAD searched, at 0 K with static nuclei. One-shot HSE06 is HSE06's energy and levels on r²SCAN+rVV10's orbitals, without self-consistency. r²SCAN+rVV10's adsorption energies of water, with no vibrations, against 10 heats measured on oxides' powders: 39% off on average (our mark is 25%), and 10 are too large in size; the changes between them are 59% off (mark 50%), and 26 of 33 go the right way. This missed our marks. r²SCAN+rVV10's adsorption energies of water and ammonia, with no vibrations, against 6 from thermal desorption off single faces of TiO2 and MgO: 24% off on average (our mark is 25%), and 5 are too large in size; the changes between them are 40% off (mark 50%), and 6 of 6 go the right way. This met our marks. r²SCAN+rVV10's surface energies with water, against 7 measured on powders: 62% off on average (our mark is 25%), and 0 are too large in size; the changes between them are 92% off (mark 50%), and 13 of 17 go the right way. This missed our marks. A search with twice the effort, from another seed, found a lower form, by over 0.02 J/m², in 3 of 34 films with an ending or moved ions that keep their phase. The largest gain was 0.09 J/m², or 8% of their mean surface energy. The records give the forms so found, but a film with no such start may have missed as much."], "members": [{"member": "4 × (H2O taken up) on each face", "r²SCAN+rVV10": 0.651, "r²SCAN": 0.506, "PBEsol": 0.452, "LDA": 0.432, "one-shot HSE06": 0.48}, {"member": "8 × (H2O taken up) on each face", "r²SCAN+rVV10": -0.433, "r²SCAN": -0.413, "PBEsol": -0.561, "LDA": -1.083, "one-shot HSE06": -0.202}], "agreement": {"margin": 0.02, "all methods": {"on_each_member's_sign": {"agree": 2, "disagree": 0}, "on_each_pair's_order": {"agree": 1, "disagree": 0}}, "r²SCAN against r²SCAN+rVV10": {"on_each_member's_sign": {"agree": 2, "disagree": 0}, "on_each_pair's_order": {"agree": 1, "disagree": 0}, "mean_difference": -0.0625, "mean_absolute_difference_as_percent_of_the_mean_size": 15.2, "mean_absolute_difference_in_changes_between_members_as_percent_of_their_mean_size": 15.2}, "PBEsol against r²SCAN+rVV10": {"on_each_member's_sign": {"agree": 2, "disagree": 0}, "on_each_pair's_order": {"agree": 1, "disagree": 0}, "mean_difference": -0.164, "mean_absolute_difference_as_percent_of_the_mean_size": 30.2, "mean_absolute_difference_in_changes_between_members_as_percent_of_their_mean_size": 6.5}, "LDA against r²SCAN+rVV10": {"on_each_member's_sign": {"agree": 2, "disagree": 0}, "on_each_pair's_order": {"agree": 1, "disagree": 0}, "mean_difference": -0.434, "mean_absolute_difference_as_percent_of_the_mean_size": 80.2, "mean_absolute_difference_in_changes_between_members_as_percent_of_their_mean_size": 39.8}, "one-shot HSE06 against r²SCAN+rVV10": {"on_each_member's_sign": {"agree": 2, "disagree": 0}, "on_each_pair's_order": {"agree": 1, "disagree": 0}, "mean_difference": 0.03, "mean_absolute_difference_as_percent_of_the_mean_size": 37.1, "mean_absolute_difference_in_changes_between_members_as_percent_of_their_mean_size": 37.1}}}, {"quantity": "the film's energy over the compound's usual crystal, against free H2O at 0 K, in meV per cation", "methods_and_checks": ["Single points, in VASP unless another code is named, on r²SCAN+rVV10 structures that the learned potential PET-MAD searched, at 0 K with static nuclei. One-shot HSE06 is HSE06's energy and levels on r²SCAN+rVV10's orbitals, without self-consistency. r²SCAN+rVV10's adsorption energies of water, with no vibrations, against 10 heats measured on oxides' powders: 39% off on average (our mark is 25%), and 10 are too large in size; the changes between them are 59% off (mark 50%), and 26 of 33 go the right way. This missed our marks. r²SCAN+rVV10's adsorption energies of water and ammonia, with no vibrations, against 6 from thermal desorption off single faces of TiO2 and MgO: 24% off on average (our mark is 25%), and 5 are too large in size; the changes between them are 40% off (mark 50%), and 6 of 6 go the right way. This met our marks. r²SCAN+rVV10's surface energies with water, against 7 measured on powders: 62% off on average (our mark is 25%), and 0 are too large in size; the changes between them are 92% off (mark 50%), and 13 of 17 go the right way. This missed our marks. A search with twice the effort, from another seed, found a lower form, by over 0.02 J/m², in 3 of 34 films with an ending or moved ions that keep their phase. The largest gain was 0.09 J/m², or 8% of their mean surface energy. The records give the forms so found, but a film with no such start may have missed as much."], "members": [{"member": "4 × (H2O taken up) on each face", "r²SCAN+rVV10": 157.7, "r²SCAN": 122.4, "PBEsol": 109.4, "LDA": 104.6, "one-shot HSE06": 116.1}, {"member": "8 × (H2O taken up) on each face", "r²SCAN+rVV10": -104.9, "r²SCAN": -99.9, "PBEsol": -135.9, "LDA": -262.2, "one-shot HSE06": -48.9}], "agreement": {"margin": 3.0, "all methods": {"on_each_member's_sign": {"agree": 2, "disagree": 0}, "on_each_pair's_order": {"agree": 1, "disagree": 0}}, "r²SCAN against r²SCAN+rVV10": {"on_each_member's_sign": {"agree": 2, "disagree": 0}, "on_each_pair's_order": {"agree": 1, "disagree": 0}, "mean_difference": -15.1, "mean_absolute_difference_as_percent_of_the_mean_size": 15.3, "mean_absolute_difference_in_changes_between_members_as_percent_of_their_mean_size": 15.3}, "PBEsol against r²SCAN+rVV10": {"on_each_member's_sign": {"agree": 2, "disagree": 0}, "on_each_pair's_order": {"agree": 1, "disagree": 0}, "mean_difference": -39.6, "mean_absolute_difference_as_percent_of_the_mean_size": 30.2, "mean_absolute_difference_in_changes_between_members_as_percent_of_their_mean_size": 6.6}, "LDA against r²SCAN+rVV10": {"on_each_member's_sign": {"agree": 2, "disagree": 0}, "on_each_pair's_order": {"agree": 1, "disagree": 0}, "mean_difference": -105.0, "mean_absolute_difference_as_percent_of_the_mean_size": 80.1, "mean_absolute_difference_in_changes_between_members_as_percent_of_their_mean_size": 39.7}, "one-shot HSE06 against r²SCAN+rVV10": {"on_each_member's_sign": {"agree": 2, "disagree": 0}, "on_each_pair's_order": {"agree": 1, "disagree": 0}, "mean_difference": 7.2, "mean_absolute_difference_as_percent_of_the_mean_size": 37.2, "mean_absolute_difference_in_changes_between_members_as_percent_of_their_mean_size": 37.2}}}, {"quantity": "the film's gap, in eV", "methods_and_checks": ["Single points, in VASP unless another code is named, on r²SCAN+rVV10 structures that the learned potential PET-MAD searched, at 0 K with static nuclei. One-shot HSE06 is HSE06's energy and levels on r²SCAN+rVV10's orbitals, without self-consistency. The crystals' ionisation energies in HSE06, one-shot or self-consistent, against 9 from photoemission on oxides and GaN: 7% off on average (our mark is 10%), and 3 are too large in size; the changes between them are 71% off (mark 50%), and 24 of 27 go the right way. This missed our marks. A search with twice the effort, from another seed, found a lower form, by over 0.02 J/m², in 3 of 34 films with an ending or moved ions that keep their phase. The largest gain was 0.09 J/m², or 8% of their mean surface energy. The records give the forms so found, but a film with no such start may have missed as much. With hydrogen on the faces, the levels depend on which of several nearly tied arrangements is lowest. In 33 of our first 94 watered films with several forms, those within 0.1 eV of each other differed by over 0.5 eV in the vacuum's step, and by up to 1.9 eV, or 30% of an ionisation energy. One-shot gaps are wider than self-consistent ones by 10% in TiO2, 32% in CeO2, and within 5% of them in our other compounds that had both."], "members": [{"member": "4 × (H2O taken up) on each face", "r²SCAN+rVV10": 2.77, "one-shot HSE06": 3.99}, {"member": "8 × (H2O taken up) on each face", "r²SCAN+rVV10": 2.88, "one-shot HSE06": 4.1}, {"member": "4 × (HF taken up) on each face", "r²SCAN+rVV10": 2.78, "one-shot HSE06": 3.99}], "agreement": {"margin": 0.05, "one-shot HSE06 against r²SCAN+rVV10": {"on_each_member's_sign": {"agree": 3, "disagree": 0}, "on_each_pair's_order": {"agree": 2, "disagree": 0, "too_close_to_tell": 1}, "mean_difference": 1.22, "mean_absolute_difference_as_percent_of_the_mean_size": 43.3, "mean_absolute_difference_in_changes_between_members_as_percent_of_their_mean_size": 9.1}}}, {"quantity": "the crystal's ionisation energy through the film's faces, as their mean, in eV", "methods_and_checks": ["Single points, in VASP unless another code is named, on r²SCAN+rVV10 structures that the learned potential PET-MAD searched, at 0 K with static nuclei. One-shot HSE06 is HSE06's energy and levels on r²SCAN+rVV10's orbitals, without self-consistency. The crystals' ionisation energies in HSE06, one-shot or self-consistent, against 9 from photoemission on oxides and GaN: 7% off on average (our mark is 10%), and 3 are too large in size; the changes between them are 71% off (mark 50%), and 24 of 27 go the right way. This missed our marks. A search with twice the effort, from another seed, found a lower form, by over 0.02 J/m², in 3 of 34 films with an ending or moved ions that keep their phase. The largest gain was 0.09 J/m², or 8% of their mean surface energy. The records give the forms so found, but a film with no such start may have missed as much. With hydrogen on the faces, the levels depend on which of several nearly tied arrangements is lowest. In 33 of our first 94 watered films with several forms, those within 0.1 eV of each other differed by over 0.5 eV in the vacuum's step, and by up to 1.9 eV, or 30% of an ionisation energy. One-shot gaps are wider than self-consistent ones by 10% in TiO2, 32% in CeO2, and within 5% of them in our other compounds that had both."], "members": [{"member": "4 × (H2O taken up) on each face", "r²SCAN+rVV10": 6.35, "one-shot HSE06": 7.24}, {"member": "8 × (H2O taken up) on each face", "r²SCAN+rVV10": 6.27, "one-shot HSE06": 7.17}, {"member": "4 × (HF taken up) on each face", "r²SCAN+rVV10": 7.69, "one-shot HSE06": 8.59}], "agreement": {"margin": 0.05, "one-shot HSE06 against r²SCAN+rVV10": {"on_each_member's_sign": {"agree": 3, "disagree": 0}, "on_each_pair's_order": {"agree": 3, "disagree": 0}, "mean_difference": 0.897, "mean_absolute_difference_as_percent_of_the_mean_size": 13.2, "mean_absolute_difference_in_changes_between_members_as_percent_of_their_mean_size": 0.7}}}, {"quantity": "the energy of the change from the bare film, against free H2O at 0 K, in eV for each (H2O taken up)", "methods_and_checks": ["Single points, in VASP unless another code is named, on r²SCAN+rVV10 structures that the learned potential PET-MAD searched, at 0 K with static nuclei. One-shot HSE06 is HSE06's energy and levels on r²SCAN+rVV10's orbitals, without self-consistency. r²SCAN+rVV10's adsorption energies of water, with no vibrations, against 10 heats measured on oxides' powders: 39% off on average (our mark is 25%), and 10 are too large in size; the changes between them are 59% off (mark 50%), and 26 of 33 go the right way. This missed our marks. r²SCAN+rVV10's adsorption energies of water and ammonia, with no vibrations, against 6 from thermal desorption off single faces of TiO2 and MgO: 24% off on average (our mark is 25%), and 5 are too large in size; the changes between them are 40% off (mark 50%), and 6 of 6 go the right way. This met our marks. r²SCAN+rVV10's surface energies with water, against 7 measured on powders: 62% off on average (our mark is 25%), and 0 are too large in size; the changes between them are 92% off (mark 50%), and 13 of 17 go the right way. This missed our marks. A search with twice the effort, from another seed, found a lower form, by over 0.02 J/m², in 3 of 34 films with an ending or moved ions that keep their phase. The largest gain was 0.09 J/m², or 8% of their mean surface energy. The records give the forms so found, but a film with no such start may have missed as much."], "members": [{"member": "4 × (H2O taken up) on each face", "r²SCAN+rVV10": -2.314, "r²SCAN": -2.175, "PBEsol": -2.062, "LDA": -2.506, "one-shot HSE06": -2.059}, {"member": "8 × (H2O taken up) on each face", "r²SCAN+rVV10": -1.813, "r²SCAN": -1.643, "PBEsol": -1.644, "LDA": -2.17, "one-shot HSE06": -1.442}], "agreement": {"margin": 0.03, "all methods": {"on_each_member's_sign": {"agree": 2, "disagree": 0}, "on_each_pair's_order": {"agree": 1, "disagree": 0}}, "r²SCAN against r²SCAN+rVV10": {"on_each_member's_sign": {"agree": 2, "disagree": 0}, "on_each_pair's_order": {"agree": 1, "disagree": 0}, "mean_difference": 0.155, "mean_absolute_difference_as_percent_of_the_mean_size": 7.5, "mean_absolute_difference_in_changes_between_members_as_percent_of_their_mean_size": 6.2}, "PBEsol against r²SCAN+rVV10": {"on_each_member's_sign": {"agree": 2, "disagree": 0}, "on_each_pair's_order": {"agree": 1, "disagree": 0}, "mean_difference": 0.211, "mean_absolute_difference_as_percent_of_the_mean_size": 10.2, "mean_absolute_difference_in_changes_between_members_as_percent_of_their_mean_size": 16.6}, "LDA against r²SCAN+rVV10": {"on_each_member's_sign": {"agree": 2, "disagree": 0}, "on_each_pair's_order": {"agree": 1, "disagree": 0}, "mean_difference": -0.274, "mean_absolute_difference_as_percent_of_the_mean_size": 13.3, "mean_absolute_difference_in_changes_between_members_as_percent_of_their_mean_size": 32.9}, "one-shot HSE06 against r²SCAN+rVV10": {"on_each_member's_sign": {"agree": 2, "disagree": 0}, "on_each_pair's_order": {"agree": 1, "disagree": 0}, "mean_difference": 0.313, "mean_absolute_difference_as_percent_of_the_mean_size": 15.2, "mean_absolute_difference_in_changes_between_members_as_percent_of_their_mean_size": 23.2}}}, {"quantity": "the mean surface stress, in N/m", "methods_and_checks": ["Single points, in VASP unless another code is named, on r²SCAN+rVV10 structures that the learned potential PET-MAD searched, at 0 K with static nuclei. One-shot HSE06 is HSE06's energy and levels on r²SCAN+rVV10's orbitals, without self-consistency. It hasn't been checked against measurements. A search with twice the effort, from another seed, found a lower form, by over 0.02 J/m², in 3 of 34 films with an ending or moved ions that keep their phase. The largest gain was 0.09 J/m², or 8% of their mean surface energy. The records give the forms so found, but a film with no such start may have missed as much."], "members": [{"member": "4 × (H2O taken up) on each face", "r²SCAN+rVV10": -0.93}, {"member": "8 × (H2O taken up) on each face", "r²SCAN+rVV10": -1.77}, {"member": "4 × (HF taken up) on each face", "r²SCAN+rVV10": -0.64}]}]}